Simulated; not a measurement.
{"material": "amorphous Ti₀.₆Ga₀.₄O₁.₈ on InSb", "family": "amorphous insulators on silicon, germanium and other cubic channels", "design": {"channel": "InSb", "host": "Ti", "guest": "Ga", "share": 0.4, "nitrogen": 0}, "what": "band alignment of amorphous Ti₀.₆Ga₀.₄O₁.₈ and InSb(001), as the mean of 10 stacks", "method": "A stack is periodic, with two abrupt interfaces on InSb(001), and has no native oxide, interlayer, hydrogen or fixed charge. Both of the channel's faces end in In. The insulator has just enough extra anions to take the electrons of the faces' cut bonds. The insulator was melted and quenched between the faces by the learned potential PET-MAD, with every mass set to 25 u, under restraints that keep the channel whole, its back bonds free of anions, the anions apart and the film unpolarised. Then r²SCAN relaxed it for up to about eight steps at one k-point, with the channel's inner planes held, and lined up the two sides by the potentials at their atoms. The insulator's edges are medians over 6 cells of the glass alone, which PET-MAD quenched and r²SCAN relaxed. They are from PBE0 with 1/ε∞ of exact exchange, in one snapshot of PET-MAD's zero-point and 300 K vibrations. The channel's edges are HSE06's at r²SCAN's lattice, with the valence edge raised as spin–orbit coupling raises r²SCAN's. The code is our DFT code, but for the channel's lattice and spin–orbit shift and the glass's ε∞, which are VASP's. The optical permittivity is from r²SCAN in VASP.", "check_against_measurements": {"summary": "This method failed its check, against internal photoemission from one group on 12 channels and photoemission from seven groups on silicon. Between channels, a change in the insulator's conduction edge over the channel's valence edge was 0.68 eV off (root mean square), where 0.5 was allowed and predicting no change gives 0.70. A change of insulator was 0.69 eV off for electrons, against 0.64, and 0.87 for holes, against 0.92. Without silica, both were about twice as far off as predicting no change. Against internal photoemission, the conduction edges of insulators other than silica lay 0.5 eV too low on silicon, on average, and 0.5 eV too high on germanium. Barriers for holes were 0.7 eV too high on average, and Al₂O₃'s and HfO₂'s on silicon 0.9 to 2.3 eV too high. Nine of the alloy channels weren't compared, SiGe among them. The channel's gap, which the barrier for electrons subtracts, is unchecked, as are the density, the permittivity and the bonds.", "properties": {}}, "caveats": ["The potential feels no long-range field, and it sets where the ions near the interface end up, and so the interface's dipole. Melting eight pairs again in r²SCAN moved their mean barriers by up to 0.7 eV, and the standard errors leave that out.", "A stack has a gap if r²SCAN gives it over 0.3 eV at its one k-point. The others are averaged in, and the mean is unsound if they are the majority.", "By our own rule, a cell is partly crystallised if its cations' strongest Bragg peak is over half a perfect crystal's. Glassy ones have 0.15 to 0.4 of it, and some lie between.", "The hybrid's gaps of these glasses can miss those of real films by about 2 eV either way. Silica's is 9.9 eV against a measured 8.9 (Afanas'ev and Stesmans, 2000)."], "caution": "Some of these results are doubtful; see the notes after them.", "percent_of_stacks_with_a_gap": 100.0, "channel_gap_ev": 0.017, "values": {"electron_barrier_ev": 1.999, "hole_barrier_ev": 3.141, "insulator_gap_ev": 5.157, "density_g_cm3": 3.787, "optical_permittivity": 4.016}, "standard_errors_of_sampling": {"electron_barrier_ev": 0.093, "hole_barrier_ev": 0.094, "insulator_gap_ev": 0.148, "density_g_cm3": 0.062, "optical_permittivity": 0.087}, "standard_deviation_between_stacks_ev": 0.176, "with_the_glass_edges_from": {"r2scan": {"electron_barrier_ev": 1.174, "hole_barrier_ev": 2.287}, "hse06": {"electron_barrier_ev": 1.686, "hole_barrier_ev": 2.981}, "dielectric_dependent_pbe0_at_rest": {"electron_barrier_ev": 2.057, "hole_barrier_ev": 3.376}}, "partly_crystallised_but_counted_with_the_rest": {"stacks": "0 of 10", "cells_of_the_glass": "0 of 6"}, "definitions": "The barrier for holes is the channel's valence edge less the insulator's, and that for electrons is the insulator's conduction edge less the channel's. By our own rule, the glass's valence edge passes over one filled level for every 20 anions, which in oxides usually puts it 0.2 to 0.7 eV under the highest, and with nitrogen can put it further. Its conduction edge passes over up to as many empty levels that are spread over fewer than ten atoms.", "notes_on_the_results": {"caveats": ["The channel has next to no gap in this calculation, and any that the real one has would lower the barrier for electrons."]}, "run_times": ["r²SCAN and HSE06 on the channel's crystal in our DFT code (8 atoms): 59 s on 16 vCPUs (AMD EPYC).", "melt, quench and vibrations of the glass with PET-MAD, 6 runs (112 atoms): 2,426 to 2,593 s each on 4 vCPUs (AMD EPYC).", "r²SCAN relaxation of the glass in our DFT code, 6 runs (112 atoms): 169 to 519 s each on 16 vCPUs (AMD EPYC).", "levels of the glass in our DFT code, once with HSE06 and twice with dielectric-dependent PBE0, 6 runs (112 atoms): 354 to 638 s each on 16 vCPUs (AMD EPYC).", "melt and quench of the insulator on the channel with PET-MAD, 10 runs (296 atoms): 779 to 1,493 s each on 16 vCPUs (Intel Xeon).", "r²SCAN relaxation of the stack in our DFT code, 10 runs (296 atoms): 512 to 1,084 s each on 16 vCPUs (AMD EPYC, Intel Xeon)."]}